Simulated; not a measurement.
{"formula": "ZnC6H2O4N2·2H2O", "space_group": "P-1", "property": "point defect", "of": {"defect": "H vacancy", "site": ["H", "2i", 0.1978, 0.7459, 0.6371]}, "method": {"name": "HSE06 supercell at one k-point, with the atoms held where r²SCAN+rVV10 left them after a search in PBEsol, and corrected for its size", "program": "VASP 6.6.1, with our DFT code for the band gap and the permittivities, and pydefect 0.10.1 for the correction"}, "notes": ["The remaining notes are on the crystal's structure and ground state.", "The gap in r²SCAN+rVV10 is typically 20 to 30% too narrow, by our tests."], "caution": "Some of these results are doubtful; see the notes after them.", "values": {"host_band_gap_eV": 3.6, "stable_charges": [1, 0, -1], "further_charges_may_be_stable": true, "transition_levels": [{"charges": "+1/0", "above_valence_band_eV": 0.59, "below_conduction_band_eV": 3.01}, {"charges": "0/-1", "above_valence_band_eV": 3.58, "below_conduction_band_eV": 0.02}]}, "structure": {"cell": {"a": 4.973, "b": 6.392, "c": 7.007, "alpha": 100.38, "beta": 102.99, "gamma": 112.57}, "sites": [["Zn", "1a", 0, 0, 0], ["C", "2i", 0.0938, 0.8758, 0.3796], ["C", "2i", 0.1058, 0.8575, 0.576], ["C", "2i", 0.2151, 0.7454, 0.247], ["O", "2i", 0.1916, 0.7724, 0.0697], ["O", "2i", 0.3351, 0.6288, 0.3233], ["O", "2i", 0.4365, 0.287, 0.1323], ["N", "2i", 0.0132, 0.9832, 0.695], ["H", "2i", 0.1978, 0.7459, 0.6371], ["H", "2i", 0.4274, 0.436, 0.1912], ["H", "2i", 0.4182, 0.6934, 0.9452]], "relaxed_in": "r²SCAN+rVV10", "starting_structure": "a measured one from the Crystallography Open Database"}, "ground_state": {"method": "r²SCAN+rVV10", "program": "our DFT code", "energy_above_hull_meV_per_atom": 150, "magnetic_order": "none"}, "notes_on_the_results": {"notes": ["Charges from +3 to −1 were calculated, in a supercell of 84 atoms whose images lie 9.5 Å apart. There, at one mean-value k-point, away from Γ, VASP relaxed ten defect structures with PBEsol, and then, with r²SCAN+rVV10, the best at each charge that the defect held. A relaxation stops, often at its first step in the second functional, once it is predicted to gain under 4 meV more in the first or 8 meV in the second, and that gain is counted. One that runs out of steps may have up to 50 meV left. The size correction (after Kumagai and Oba) uses a static permittivity of 3.8 to 5.8 by axis. Of three sites it is on the one that is lowest at a charge of +1, by 0.95 and 1.03 eV in PBEsol. Its other charges were started only there, and on another site its levels may differ.", "VASP then ran HSE06 on three of the defect's structures and on the perfect cell, with the atoms held. Those are the states that were stable in r²SCAN or might become so, and the hybrid hasn't tested any other charge. The valence-band top is the perfect cell's highest level, moved by r²SCAN's step from its k-point to the true top, and the gap of 3.6 eV is HSE06's by our DFT code.", "As the Fermi level rises through the gap, the defect's charge seems to go from +1 to 0, then −1. (+1/0) lies 0.59 eV above the valence-band top and 3.01 eV below the conduction-band bottom. (0/−1) lies 3.58 eV above the valence-band top and 0.02 eV below the conduction-band bottom.", "Counting from the valence-band top, the study from r²SCAN+rVV10's energies, in the same gap, has (+1/0) at 0.82 eV; (0/−1) at 3.55 eV.", "At a charge of +1, its nearest C (at first 1.08 Å away) moves about 0.15 Å outwards. At a charge of 0, with one unpaired electron and 70% of the atoms' spin on one C, its nearest C (at first 1.08 Å away) moves about 0.05 Å outwards. At a charge of −1, its nearest C (at first 1.08 Å away) moves about 0.1 Å inwards.", "At a charge of +1, HSE06 leaves a force of 0.8 eV/Å, net of any in the perfect cell, on an atom, so that state might gain up to some tenths of an eV by relaxing.", "The study in r²SCAN has these doubts, which the hybrid hasn't tested. A separate search, for the crystal's doping limits, found this defect lower, with a formation energy at the valence-band top of 4.82 eV at a charge of −1, though perhaps on another site. So a stable charge or a level may be missing or wrong here.", "The level (0/−1) lies so near the conduction-band bottom that the charge −1 may not be stable. In the study in r²SCAN, the last electron at a charge of −1 is bound hardly more deeply, if at all, than one that traps itself in the perfect crystal, which gains 0.36 eV with its self-interaction avoided. So it may belong or pass to the host, and that charge may not be stable. HSE06 often makes so wide a gap too narrow, by a few tenths of an eV or, in the widest, by over 2 eV, so levels may lie further from one edge or both than is given, and one just inside the true gap may be missed.", "The remaining notes are on the crystal's structure and ground state.", "Its volume ends 6% smaller than in the measured structure from which it began. The calculation leaves out thermal and zero-point expansion."], "on_the_method": {"known_error": "This sort of defect wasn't checked systematically, but donors' levels deeper than 0.1 eV were 0.3 eV from measured ones on average, and anion vacancies' 0.5 eV."}}, "run_times": {"this_property": ["Our DFT code, r²SCAN single point (21 atoms, 60 k-points): 9 s on 4 vCPUs (AMD EPYC).", "Our DFT code, r²SCAN single point (21 atoms, 240 k-points): 13 s on 16 vCPUs (AMD EPYC).", "Our DFT code, r²SCAN single point with band energies, 3 runs (21 atoms, 60 k-points): from 6 s (bands at 30 k-points) to 10 s (bands at 212 k-points) on 16 vCPUs (AMD EPYC), summing to 23 s.", "Our DFT code, HSE06 single point with band energies (21 atoms, 60 k-points, bands at 3 k-points): 54 s on 16 vCPUs (AMD EPYC).", "Our DFT code, r²SCAN single point with band energies (21 atoms, 108 k-points, bands at 4 k-points): 5 s on 16 vCPUs (AMD EPYC).", "Our DFT code, r²SCAN DFPT Γ-point phonons, permittivity and Born charges with their ground state (21 atoms, 96 k-points, further k-points of its own for the field's response): 80 s on 16 vCPUs (Intel Xeon).", "pydefect, finite-size charge corrections, 11 runs: 2 to 3 s each on 4 vCPUs, summing to 26 s.", "Its runs, timed or not, include those on the perfect crystal, and the semilocal search for the defect's structures."]}}